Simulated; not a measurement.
{"formula": "ErNbO4", "space_group": "C2/c", "property": "Bader charges", "method": {"name": "r²SCAN, with Bader's analysis of the density", "program": "our DFT code", "known_error": "In our tests on ten compounds of lanthanides with 4f in the core, our DFT code's charge on the lanthanide was 0.03 to 0.08 e higher than VASP's, and no other element's differed by more."}, "notes": ["Sites are numbered by element in the order of the structure's list, and are given only where an element's atoms differ by 0.05 e or more.", "A Bader charge is not an oxidation state: in a salt it's usually smaller, and in an alloy it also counts how the atoms share the space.", "Our own script averages the atoms' charges, and gives any maximum of the density on a bond between two like atoms of a non-metal or metalloid to those atoms.", "The remaining notes are on the crystal's structure and ground state.", "Er is calculated as trivalent, with its 4f electrons held in the core, so their moment and levels are left out. Its PAW file is pslibrary's, regenerated with an added f projector that was set by agreement with VASP.", "The gap in r²SCAN is usually too narrow, but the 4f levels that are left out, above all Pr's and Tb's, can really lie inside a wide gap, and make the real one narrower still."], "values": {"mean_charges_e": {"Er": 2.27, "Nb": 2.81, "O": -1.27}, "charges_of_unlike_sites_e": {"O1": -1.24, "O2": -1.3}, "mean_basin_volumes_Å3": {"Er": 12.0, "Nb": 9.5, "O": 12.6}}, "structure": {"cell": {"a": 7.037, "b": 10.872, "c": 5.067, "beta": 132.05}, "sites": [["Er", "4e", 0, 0.1282, 0.25], ["Nb", "4e", 0, 0.6092, 0.25], ["O", "8f", 0.1633, 0.2884, 0.6624], ["O", "8f", 0.2508, 0.0322, 0.7951]], "relaxed_in": "r²SCAN", "starting_structure": "a calculated one from the Materials Project"}, "ground_state": {"method": "r²SCAN", "program": "our DFT code", "energy_above_hull_meV_per_atom": 0, "magnetic_order_without_4f_moments": "none"}, "run_times": {"this_property": ["Our DFT code, r²SCAN single point with Bader charges (12 atoms, 288 k-points): 24 s on 4 vCPUs (AMD EPYC)."]}}